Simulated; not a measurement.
{"formula": "YFeSi", "space_group": "Pnma", "property": "magnetic ground state among collinear orders", "method": {"name": "r²SCAN", "program": "dft", "known_error": "On metals of V to Ni other than oxides and halides in our tests, it told rightly whether a magnet has a net moment or is an antiferromagnet in 82 of 96, made strong magnets' net moments 14% too large on average, and gave moments to 13 of 22 that have no magnetic order. Its competing phases and elements may have used any of our builds. Put on one zero, their energies agreed within 0.13 meV per atom in nine of ten, but about one magnetic run in fifty ended in another state."}, "notes": ["The moments are spins alone, and a site's is that within a sphere whose radius is about 0.4 of its atom's shortest bond.", "r²SCAN puts the magnetic metals Cr, Fe and Co too low in energy beside many of their compounds, so one that has been made can seem unstable, most of all where that element is among its competing phases.", "Plain r²SCAN's moments in the antiferromagnetic metals that we tested were about right where the measured ones are large, but 1 to 2 μB too high where those are about 2 μB or less. Plain r²SCAN also gives moments, small or large, to many metals that have no magnetic order."], "caution": "Some of these results are doubtful; see the notes after them.", "values": {"magnetic_order": "antiferromagnetic", "kind_of_order_is_decided_in_this_method": true, "net_moment_μB_per_formula_unit": 0.0, "site_moments_μB": {"Y": [0.08, -0.08], "Fe": [2.63, -2.63]}, "list_of_orders": [{"order": "the ground state's order (spins opposed in all of the Fe–Fe pairs at 3.14 Å and none at 4.44 Å)", "energy_meV_per_magnetic_atom": -91}, {"order": "spins opposed in none of the Fe–Fe pairs at 3.14 Å and all at 4.44 Å", "energy_meV_per_magnetic_atom": -60}, {"order": "spins opposed in half of the Fe–Fe pairs at 3.14 Å and half at 4.44 Å", "energy_meV_per_magnetic_atom": -50}, {"order": "spins opposed in all of the Fe–Fe pairs at 3.14 Å and half at 4.44 Å", "energy_meV_per_magnetic_atom": -49}, {"order": "parallel spins", "energy_meV_per_magnetic_atom": 0}]}, "structure": {"cell": {"a": 6.887, "b": 4.059, "c": 7.73}, "sites": [["Y", "4c", -0.01, 0.25, 0.186], ["Fe", "4c", 0.3508, 0.25, 0.9366], ["Si", "4c", 0.2069, 0.25, 0.6059]], "relaxed_in": "r²SCAN", "starting_structure": "a calculated one from the Open Quantum Materials Database"}, "ground_state": {"method": "r²SCAN", "program": "dft", "energy_above_hull_meV_per_atom": 79}, "notes_on_the_results": {"notes": ["By their coarse meshes of k-points, the list's energies can be several meV off.", "Another structure of this formula, one built by analogy with a form of TbFeSi, in space group P4/nmm, lies 24 meV per atom below the crystal.", "Spins are opposed in all of the Fe–Fe pairs at 3.05 Å and in none at 4.06 Å. The spins form alternating (010) layers, 2.0 Å apart.", "This is the lowest state found from 19 collinear starts. The list's distances and energies, per Fe, are from rougher runs with fewer k-points, on the structure relaxed from parallel spins. With the two compared states relaxed and with the full k-points, this state lies 101 meV per Fe below parallel spins. The list leaves out further states, from −46 up."]}}